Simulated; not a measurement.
{"formula": "KGaAs2O7", "space_group": "P-1", "property": "relaxed structure and formation energy", "method": {"name": "r²SCAN", "program": "dft", "known_error": "On oxides and halides in our tests, it missed measured formation enthalpies by 0.07 eV per atom and volumes by 1% on average. Its competing phases and elements may have used any of our builds. Put on one zero, their energies agreed within 0.13 meV per atom in nine of ten, but about one magnetic run in fifty ended in another state."}, "notes": ["A learned potential took the relaxation's first steps, and DFT finished it. No distortion of lower symmetry was looked for, except any that an order of spins or orbitals brings, so the crystal may be unstable against one.", "The hull is built from a list of measured and predicted phases of these elements, in the same method. Most of those were relaxed by a learned potential and then loosely by DFT, which in a few left the potential's cell as it was.", "A label such as K1 counts that element's sites, in the structure's order.", "The formation energy is relative to bcc K, α-Ga, black As (not its usual form) and O₂ molecules.", "Our list of phases has no other structure of this formula, so none was compared.", "The gap in r²SCAN is typically 20 to 30% too narrow, by our tests."], "values": {"formation_energy_eV_per_atom": -1.684, "energy_above_hull_meV_per_atom": 0, "cohesive_energy_eV_per_atom": 4.35, "band_gap_eV": 3.83, "gap_is_direct": false, "least_direct_gap_eV": 3.91, "density_g_per_cm3": 4.03, "volume_Å3_per_atom": 13.87, "magnetic_order": "none", "dimensions_of_bonding": 3, "is_polar": false, "nearest_neighbours_Å": {"As–O": 1.66, "Ga–O": 1.94, "K–O": 2.75}, "neighbours": {"K1": "10 O at 2.82 to 3.20 Å", "K2": "8 O at 2.75 to 3.33 Å [4 more O at 3.80 Å]", "Ga": "6 O at 1.94 to 2.00 Å [GaO₆ octahedron, angles 84 to 93°]", "As1 and As2": "4 O at 1.66 to 1.78 Å [AsO₄ tetrahedron, angles 103 to 118°]", "O1": "1 As at 1.67 Å, 1 Ga at 1.96 Å (As–O–Ga 130°) and 2 K at 2.75 and 3.20 Å", "O2, O4, O6 and O7": "1 As at 1.66 to 1.68 Å, 1 Ga at 1.94 to 2.00 Å (As–O–Ga 127 to 142°) and 1 K at 2.80 to 2.85 Å", "O3": "2 As at 1.76 and 1.78 Å (119° apart) and 1 K at 3.33 Å", "O5": "1 As at 1.67 Å, 1 Ga at 1.96 Å (As–O–Ga 129°) and 2 K at 3.07 and 3.15 Å"}, "shortest_distances_of_other_pairs_Å": {"K–As": 3.45, "K–Ga": 3.7}, "lowest_mixture_of_other_formulas": [{"formula": "GaAsO4", "space_group": "P3_121", "share_of_atoms": 0.545, "formation_energy_eV_per_atom": -1.65, "structure_is_from": "the Materials Project"}, {"formula": "KAsO3", "space_group": "Pbcn", "share_of_atoms": 0.455, "formation_energy_eV_per_atom": -1.671, "structure_is_from": "the Materials Project"}], "energy_above_that_mixture_meV_per_atom": -25}, "measured": ["Measured at 293 K: a = 6.271 Å, b = 6.376 Å, c = 8.169 Å, α = 96.45°, β = 103.86° and γ = 103.87° (Lin and Lii, Acta Crystallographica C, 1996; COD 2005529). The relaxed volume is 0.8% larger. In the measured cell, the relaxed fractional coordinates put every atom within 0.02 Å of its measured place.", "Measured: density 4.065 g/cm³ (triclinic, calculated from X-ray cell).", "Measured: volume 13.77 Å³/atom (293 K, diffraction)."], "structure": {"cell": {"a": 6.293, "b": 6.381, "c": 8.195, "alpha": 96.24, "beta": 104.06, "gamma": 103.8}, "sites": [["K", "1a", 0, 0, 0], ["K", "1b", 0, 0, 0.5], ["Ga", "2i", 0.3757, 0.6926, 0.2242], ["As", "2i", 0.1735, 0.4652, 0.8096], ["As", "2i", 0.4829, 0.2457, 0.3343], ["O", "2i", 0.0913, 0.6964, 0.2807], ["O", "2i", 0.208, 0.6513, 0.9788], ["O", "2i", 0.2318, 0.6157, 0.6477], ["O", "2i", 0.3112, 0.3767, 0.2225], ["O", "2i", 0.334, 0.2895, 0.83], ["O", "2i", 0.4272, 0.0025, 0.213], ["O", "2i", 0.4476, 0.2363, 0.5286]], "relaxed_in": "r²SCAN", "before_relaxation": {"source": "a measured one from the Crystallography Open Database", "space_group": "P-1", "cell": {"a": 6.271, "b": 6.376, "c": 8.169, "alpha": 96.45, "beta": 103.86, "gamma": 103.87}, "sites": [["K", "1a", 0, 0, 0], ["K", "1b", 0, 0, 0.5], ["Ga", "2i", 0.3753, 0.6924, 0.2241], ["As", "2i", 0.1739, 0.4653, 0.8093], ["As", "2i", 0.4821, 0.2461, 0.3342], ["O", "2i", 0.0908, 0.6961, 0.2817], ["O", "2i", 0.2068, 0.6509, 0.9786], ["O", "2i", 0.2337, 0.6146, 0.6486], ["O", "2i", 0.3102, 0.3762, 0.2225], ["O", "2i", 0.3361, 0.2913, 0.8308], ["O", "2i", 0.4286, 0.0021, 0.2148], ["O", "2i", 0.4469, 0.2384, 0.5285]]}}, "notes_on_the_results": {"notes": ["Through its 6 O, Ga shares corners with 6 As. Through its 4 O, each As shares corners with 3 Ga and 1 As (As–O–As 119°). That count leaves out K.", "The relaxed crystal is itself among the listed phases, one from the Materials Project, and the Materials Project or the COD lists a sample in its space group.", "No moments survive from a start with parallel spins.", "The band gap is indirect, from the zone-boundary point k = (0, 0, 0.5) to Γ. The least direct gap lies at Γ. Here k is in the reciprocal axes of the conventional cell."]}, "run_times": {"relaxation_and_ground_state": ["The learned potential PET-MAD, first guess at the structure, which DFT may not use (22 atoms): 17 s on 4 vCPUs (AMD EPYC).", "r²SCAN single point, 2 runs (22 atoms): 10 s (40 k-points, spin-polarised) and 17 s (120 k-points) on 16 vCPUs (AMD EPYC).", "r²SCAN relaxation (22 atoms, 40 k-points, 6 steps): 13 s on 16 vCPUs (AMD EPYC).", "r²SCAN single point with band energies, 2 runs (22 atoms, 40 k-points): 9 s (bands at 37 k-points) and 17 s (bands at 154 k-points) on 16 vCPUs (AMD EPYC).", "Together these used 19 vCPU-minutes."]}}